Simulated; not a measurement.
{"formula": "CaSnF6", "space_group": "Fm-3m", "property": "band gap under pressure", "method": {"name": "r²SCAN, from cells of slightly less and more volume with the shape and atoms relaxed, at 0 K", "program": "dft", "known_error": "In our tests of r²SCAN on nine mostly stiff crystals without moments, the gap's dE/d ln V was on average 1.0 eV from the measured one and its dE/dP 7 meV per GPa, though a soft crystal's error per GPa can be many times that."}, "notes": ["The slopes leave out spin–orbit coupling, which can change them.", "The remaining notes are on the crystal's structure and ground state.", "The gap of a halide in r²SCAN is typically 25 to 35% too narrow, by our tests."], "values": {"gap_slope_with_pressure_meV_per_GPa": 81.9, "gap_slope_with_log_volume_eV": -5.05, "least_direct_gap_slope_with_log_volume_eV": -5.05, "hydrostatic_bulk_modulus_GPa": 61.7}, "structure": {"cell": {"a": 8.427}, "sites": [["Ca", "4a", 0, 0, 0], ["Sn", "4b", 0.5, 0.5, 0.5], ["F", "24e", 0.2664, 0, 0]], "relaxed_in": "r²SCAN", "starting_structure": "a calculated one from the Materials Project"}, "ground_state": {"method": "r²SCAN", "program": "dft", "energy_above_hull_meV_per_atom": 0, "band_gap_eV": 6.67, "band_gap_with_spin_orbit_eV": 6.66, "magnetic_order": "none"}, "notes_on_the_results": {"notes": ["With 2% less and more volume (steps of 0.02 in ln V), and the shape and atoms relaxed, the pressure changes by +1.30 and −1.17 GPa, which is a bulk modulus of 61.7 GPa.", "The r²SCAN gap changes by +103 meV when squeezed and by −99 meV when stretched, so dE/d ln V is −5.05 eV and dE/dP is 81.9 meV per GPa.", "The gap stays direct, so the least direct gap has nearly the same slope."]}, "run_times": {"this_property": ["r²SCAN relaxation in a fixed cell, 3 runs (8 atoms, 7×7×7 k-mesh): from 7 s (1 step) to 13 s (3 steps) on 4 vCPUs (AMD EPYC), summing to 32 s.", "r²SCAN single point with band energies, 3 runs (8 atoms, 4×4×4 k-mesh, bands at 22 k-points): 2 to 4 s each on 4 vCPUs (AMD EPYC), summing to 8 s.", "Together these used 2.7 vCPU-minutes."]}}